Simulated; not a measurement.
{"material": "β-Al₀.₅Ga₁.₅O₃/β-Al₁.₂₅Ga₀.₇₅O₃ on β-Al₀.₇₅Ga₁.₂₅O₃(001)", "family": "junctions of β-Ga₂O₃'s alloys", "design": {"substrate": "beta-Al0.75Ga1.25O3", "face": "001", "first": "beta-Al0.5Ga1.5O3", "second": "beta-Al1.25Ga0.75O3"}, "junction": "β-Al₀.₅Ga₁.₅O₃/β-Al₁.₂₅Ga₀.₇₅O₃ on β-Al₀.₇₅Ga₁.₂₅O₃(001)", "structure": "β-gallia", "substrate": "β-Al₀.₇₅Ga₁.₂₅O₃", "face": "(001)", "method": {"program": "dft", "version": "0.2.0 for most permittivities and relaxations of superlattices", "settings": "PAW at 520 eV. Each layer is relaxed in r²SCAN as a strained bulk crystal. Its band edges are those of a dielectric-dependent hybrid, which is PBE0 with its share of exact exchange set once to the inverse of the layer's electronic permittivity in r²SCAN. r²SCAN adds the shifts from a finer k-mesh and from spin–orbit coupling. The potentials at the atoms of an r²SCAN superlattice line up the two layers, whose middles are held while the interfaces relax, and the barriers are the mean of its two interfaces'."}, "check_against_measurements": {"summary": "The barrier for electrons was compared with 10 measured junctions of β-(Al,Ga)₂O₃ on β-Ga₂O₃ (Bhuiyan et al., 2020, 2021 and 2023; Wakabayashi et al., 2018), each a valence offset from photoemission plus measured gaps, with up to 52% Al, which was rounded to eighths. Its mean error was 0.07 eV in a value and 0.12 eV in a change between two junctions, but nine of the ten come from one laboratory and are uncertain by 0.15 to 0.2 eV, and four are on (100), which isn't offered here since its calculated value depends by up to 0.2 eV on where the alloy's cell is cut. The barrier for holes, on which the type of alignment rests, failed its check, and the face's effect, alloys with In or more Al, other substrates and the gaps are unchecked.", "properties": {"barrier for electrons": {"bar": "met", "least_change_taken_as_resolved": "0.2 eV"}}, "failed": {"barrier for holes": "an error in a change of 0.133 eV, against a bar of 0.06 and 0.125 for predicting no change"}}, "warnings": "An alloy is one small ordered cell, the interfaces are undoped, and the atoms don't vibrate. Whether a layer could be grown, or would relax its strain, separate or take another structure, is untested.", "definitions": "The barrier for electrons is the second layer's conduction edge less the first's, and that for holes is the first's valence edge less the second's. Of the four methods, the last is the result, and the only one that the check against measurements speaks of. The substrate only sets the lattice in the plane. Strain is positive under tension, against a lattice that in an alloy is interpolated linearly between calculated ones.", "barriers_from_the_first_layer_into_the_second_eV": {"r²SCAN": {"electrons": 0.711, "holes": -0.043}, "HSE06": {"electrons": 0.675, "holes": -0.002}, "dielectric-dependent hybrid": {"electrons": 0.775, "holes": 0.185}, "that hybrid with spin–orbit coupling": {"electrons": 0.775, "holes": 0.184}}, "calculated_alignment": "straddling (type I)", "layers": [{"material": "β-Al₀.₅Ga₁.₅O₃", "is_an_ordered_model_of_an_alloy": true, "strains_along_the_cell_vectors_in_the_plane_percent": [-0.46, -0.53], "principal_strains_in_the_plane_percent": [-0.53, -0.46], "strain_along_the_growth_percent": 0.25, "mean_bonds_A": {"Al–O": 1.936, "Ga–O": 1.985, "Ga–O in tetrahedra": 1.841}, "electronic_permittivity_r2scan": 3.55, "share_of_exact_exchange": 0.282, "orbitals_of_the_edges_r2scan": {"valence": {"O 2p": 0.984, "Ga 4p": 0.006, "Ga 3d": 0.006}, "conduction": {"O 2s": 0.308, "O 2p": 0.046, "Al 3s": 0.074, "Ga 4s": 0.558, "Ga 4p": 0.014}}, "gap_eV": {"r²SCAN": 3.421, "HSE06": 4.553, "dielectric-dependent hybrid": 5.61, "that hybrid with spin–orbit coupling": 5.611}, "structure_before_relaxing_A": {"symbols": ["O", "O", "O", "O", "O", "O", "O", "O", "O", "O", "O", "O", "Al", "Ga", "Al", "Ga", "Ga", "Ga", "Ga", "Ga"], "cell": [[12.086, 0.0, 0.0], [0.0, 2.991, 0.0], [-1.385157, 0.0, 5.609755]], "positions": [[1.841823, 0.0, 0.617073], [7.884823, 1.4955, 0.617073], [5.638671, 0.0, 1.441707], [11.681671, 1.4955, 1.441707], [9.389808, 0.0, 2.451463], [3.346808, 1.4955, 2.451463], [1.311034, 0.0, 3.158292], [7.354034, 1.4955, 3.158292], [5.062172, 0.0, 4.168048], [-0.980828, 1.4955, 4.168048], [8.85902, 0.0, 4.992682], [2.81602, 1.4955, 4.992682], [7.541821, 0.0, 1.761463], [1.498821, 1.4955, 1.761463], [3.159022, 0.0, 3.848292], [9.202022, 1.4955, 3.848292], [10.714303, 0.0, 1.15], [4.671303, 1.4955, 1.15], [-0.01346, 0.0, 4.459755], [6.02954, 1.4955, 4.459755]]}, "structure_after_relaxing_A": {"symbols": ["O", "O", "O", "O", "O", "O", "O", "O", "O", "O", "O", "O", "Al", "Ga", "Al", "Ga", "Ga", "Ga", "Ga", "Ga"], "cell": [[12.086, 0.0, 0.0], [0.0, 2.991, 0.0], [-1.394354, 0.0, 5.607039]], "positions": [[1.882539, 0.0, 0.622974], [7.840114, 1.4955, 0.650378], [5.682413, -0.0, 1.437517], [11.69132, 1.4955, 1.44327], [9.323348, 0.0, 2.415137], [3.377502, 1.4955, 2.496084], [1.368298, -0.0, 3.191903], [7.314145, 1.4955, 3.110955], [5.009233, 0.0, 4.169522], [-0.999674, 1.4955, 4.163769], [8.809107, 0.0, 4.984065], [2.851533, 1.4955, 4.956662], [7.500567, 0.0, 1.76191], [1.509179, 1.4955, 1.788379], [3.19108, 0.0, 3.845129], [9.182467, 1.4955, 3.81866], [10.677711, 0.0, 1.141803], [4.667216, 1.4955, 1.136328], [0.013935, 0.0, 4.465236], [6.02443, 1.4955, 4.470711]]}}, {"material": "β-Al₁.₂₅Ga₀.₇₅O₃", "is_an_ordered_model_of_an_alloy": true, "strains_along_the_cell_vectors_in_the_plane_percent": [0.93, 1.12], "principal_strains_in_the_plane_percent": [0.93, 1.12], "strain_along_the_growth_percent": -0.62, "mean_bonds_A": {"Al–O": 1.941, "Al–O in tetrahedra": 1.789, "Ga–O in tetrahedra": 1.842}, "electronic_permittivity_r2scan": 3.26, "share_of_exact_exchange": 0.307, "orbitals_of_the_edges_r2scan": {"valence": {"O 2p": 0.98, "Al 3p": 0.006, "Ga 4p": 0.006}, "conduction": {"O 2s": 0.307, "O 2p": 0.063, "Al 3s": 0.241, "Ga 4s": 0.379, "Ga 4p": 0.006}}, "gap_eV": {"r²SCAN": 4.089, "HSE06": 5.226, "dielectric-dependent hybrid": 6.57, "that hybrid with spin–orbit coupling": 6.57}, "structure_before_relaxing_A": {"symbols": ["O", "O", "O", "O", "O", "O", "O", "O", "O", "O", "O", "O", "Al", "Al", "Al", "Al", "Al", "Ga", "Ga", "Ga"], "cell": [[12.086, 0.0, 0.0], [0.0, 2.991, 0.0], [-1.364242, 0.0, 5.488405]], "positions": [[1.844123, 0.0, 0.603725], [7.887123, 1.4955, 0.603725], [5.644046, 0.0, 1.41052], [11.687046, 1.4955, 1.41052], [9.398948, 0.0, 2.398433], [3.355948, 1.4955, 2.398433], [1.32281, 0.0, 3.089972], [7.36581, 1.4955, 3.089972], [5.077712, 0.0, 4.077885], [-0.965288, 1.4955, 4.077885], [8.877634, 0.0, 4.884681], [2.834634, 1.4955, 4.884681], [7.548388, 0.0, 1.723359], [1.505388, 1.4955, 1.723359], [3.17337, 0.0, 3.765046], [9.21637, 1.4955, 3.765046], [10.71859, 0.0, 1.125123], [4.67559, 1.4955, 1.125123], [0.003167, 0.0, 4.363282], [6.046167, 1.4955, 4.363282]]}, "structure_after_relaxing_A": {"symbols": ["O", "O", "O", "O", "O", "O", "O", "O", "O", "O", "O", "O", "Al", "Al", "Al", "Al", "Al", "Ga", "Ga", "Ga"], "cell": [[12.086, 0.0, 0.0], [0.0, 2.991, 0.0], [-1.412241, 0.0, 5.487473]], "positions": [[1.767658, 0.0, 0.646979], [7.85606, 1.4955, 0.631714], [5.710973, 0.0, 1.435951], [11.660725, 1.4955, 1.411748], [9.389708, 0.0, 2.365481], [3.287113, 1.4955, 2.391226], [1.311007, 0.0, 3.083172], [7.400501, 1.4955, 3.0996], [4.974552, 0.0, 4.048538], [-1.055127, 1.4955, 4.050866], [8.917464, 0.0, 4.897918], [2.815508, 1.4955, 4.849181], [7.563445, 0.0, 1.738451], [1.443262, 1.4955, 1.739978], [3.134505, 0.0, 3.73707], [9.202101, 1.4955, 3.767019], [10.725701, 0.0, 1.136093], [4.679729, 1.4955, 1.135692], [-0.049101, 0.0, 4.360165], [6.001807, 1.4955, 4.347882]]}}], "superlattice": {"thicknesses_A": {"β-Al₀.₅Ga₁.₅O₃": 14.0, "β-Al₁.₂₅Ga₀.₇₅O₃": 13.7}, "atoms_held": [1, 4, 7, 10, 13, 16, 19, 21, 23, 25, 26, 28, 31, 34, 37, 39, 41, 44, 46, 48, 51, 53, 54, 56, 58, 60, 63, 66, 69, 72, 75, 78, 80, 82, 85, 88, 91, 93, 95, 98], "structure_before_relaxing_A": {"symbols": ["O", "O", "O", "O", "O", "O", "O", "O", "O", "O", "O", "O", "O", "O", "O", "O", "O", "O", "O", "O", "O", "O", "O", "O", "O", "O", "O", "O", "O", "O", "Al", "Al", "Al", "Ga", "Ga", "Ga", "Al", "Al", "Ga", "Ga", "Ga", "Ga", "Ga", "Ga", "Ga", "Ga", "Ga", "Ga", "Ga", "Ga", "O", "O", "O", "O", "O", "O", "O", "O", "O", "O", "O", "O", "O", "O", "O", "O", "O", "O", "O", "O", "O", "O", "O", "O", "O", "O", "O", "O", "O", "O", "Al", "Al", "Al", "Al", "Al", "Al", "Al", "Al", "Al", "Al", "Al", "Al", "Ga", "Ga", "Ga", "Ga", "Ga", "Ga", "Ga", "Ga"], "cell": [[12.086, 0.0, 0.0], [0.0, 2.991, 0.0], [5.069512, 0.0, 27.73628]], "positions": [[1.882539, 0.0, 0.622974], [12.574185, 0.0, 6.230013], [11.179831, 0.0, 11.837052], [7.840114, 1.4955, 0.650378], [6.44576, 1.4955, 6.257417], [5.051406, 1.4955, 11.864456], [5.682413, 0.0, 1.437517], [4.288059, 0.0, 7.044556], [2.893705, 0.0, 12.651595], [11.69132, 1.4955, 1.44327], [10.296966, 1.4955, 7.050309], [8.902612, 1.4955, 12.657348], [9.323348, 0.0, 2.415137], [7.928994, 0.0, 8.022176], [6.53464, 0.0, 13.629215], [3.377502, 1.4955, 2.496084], [1.983148, 1.4955, 8.103123], [12.674794, 1.4955, 13.710162], [1.368298, 0.0, 3.191903], [12.059944, 0.0, 8.798942], [7.314145, 1.4955, 3.110955], [5.919791, 1.4955, 8.717994], [5.009233, 0.0, 4.169522], [3.614879, 0.0, 9.776561], [11.086326, 1.4955, 4.163769], [9.691972, 1.4955, 9.770808], [8.809107, 0.0, 4.984065], [7.414753, 0.0, 10.591104], [2.851533, 1.4955, 4.956662], [13.543179, 1.4955, 10.563701], [7.500567, 0.0, 1.76191], [6.106213, 0.0, 7.368949], [4.711859, 0.0, 12.975988], [1.509179, 1.4955, 1.788379], [12.200825, 1.4955, 7.395418], [10.806471, 1.4955, 13.002457], [3.19108, 0.0, 3.845129], [1.796726, 0.0, 9.452168], [9.182467, 1.4955, 3.81866], [7.788113, 1.4955, 9.425699], [10.677711, 0.0, 1.141803], [9.283357, 0.0, 6.748842], [7.889003, 0.0, 12.355881], [4.667216, 1.4955, 1.136328], [3.272862, 1.4955, 6.743367], [13.964508, 1.4955, 12.350406], [12.099935, 0.0, 4.465236], [10.705581, 0.0, 10.072275], [6.02443, 1.4955, 4.470711], [4.630076, 1.4955, 10.07775], [9.661652, 0.0, 17.408313], [8.249411, 0.0, 22.895786], [3.664054, 1.4955, 17.393048], [14.337813, 1.4955, 22.880521], [13.604967, 0.0, 18.197285], [12.192726, 0.0, 23.684758], [7.468719, 1.4955, 18.173082], [6.056478, 1.4955, 23.660555], [5.197702, 0.0, 19.126815], [15.871461, 0.0, 24.614288], [11.181107, 1.4955, 19.15256], [9.768866, 1.4955, 24.640033], [10.617242, 0.0, 14.357033], [9.205001, 0.0, 19.844506], [7.79276, 0.0, 25.331979], [4.620736, 1.4955, 14.373461], [15.294495, 1.4955, 19.860934], [13.882254, 1.4955, 25.348407], [14.280787, 0.0, 15.322399], [12.868546, 0.0, 20.809872], [11.456305, 0.0, 26.297345], [8.251108, 1.4955, 15.324727], [6.838867, 1.4955, 20.8122], [5.426626, 1.4955, 26.299673], [6.137699, 0.0, 16.171779], [4.725458, 0.0, 21.659252], [15.399217, 0.0, 27.146725], [12.121743, 1.4955, 16.123042], [10.709502, 1.4955, 21.610515], [9.297261, 1.4955, 27.097988], [15.457439, 0.0, 18.499785], [14.045198, 0.0, 23.987258], [9.337256, 1.4955, 18.501312], [7.925015, 1.4955, 23.988785], [12.44074, 0.0, 15.010931], [11.028499, 0.0, 20.498404], [9.616258, 0.0, 25.985877], [6.422336, 1.4955, 15.04088], [5.010095, 1.4955, 20.528353], [15.683854, 1.4955, 26.015826], [6.533695, 0.0, 17.897427], [5.121454, 0.0, 23.3849], [12.573723, 1.4955, 17.897026], [11.161482, 1.4955, 23.384499], [9.257134, 0.0, 15.634026], [7.844893, 0.0, 21.121499], [6.432652, 0.0, 26.608972], [3.222042, 1.4955, 15.621743], [13.895801, 1.4955, 21.109216], [12.48356, 1.4955, 26.596689]]}, "structure_after_relaxing_A": {"symbols": ["O", "O", "O", "O", "O", "O", "O", "O", "O", "O", "O", "O", "O", "O", "O", "O", "O", "O", "O", "O", "O", "O", "O", "O", "O", "O", "O", "O", "O", "O", "Al", "Al", "Al", "Ga", "Ga", "Ga", "Al", "Al", "Ga", "Ga", "Ga", "Ga", "Ga", "Ga", "Ga", "Ga", "Ga", "Ga", "Ga", "Ga", "O", "O", "O", "O", "O", "O", "O", "O", "O", "O", "O", "O", "O", "O", "O", "O", "O", "O", "O", "O", "O", "O", "O", "O", "O", "O", "O", "O", "O", "O", "Al", "Al", "Al", "Al", "Al", "Al", "Al", "Al", "Al", "Al", "Al", "Al", "Ga", "Ga", "Ga", "Ga", "Ga", "Ga", "Ga", "Ga"], "cell": [[12.086, 0.0, 0.0], [0.0, 2.991, 0.0], [5.069512, 0.0, 27.73628]], "positions": [[1.875623, -0.0, 0.632339], [12.574185, 0.0, 6.230013], [11.17723, 0.0, 11.823418], [7.850456, 1.4955, 0.659584], [6.44576, 1.4955, 6.257417], [5.069339, 1.4955, 11.87159], [5.689464, -0.0, 1.441065], [4.288059, 0.0, 7.044556], [2.919973, 0.0, 12.66381], [11.684864, 1.4955, 1.460079], [10.296966, 1.4955, 7.050309], [8.890105, 1.4955, 12.624747], [9.327414, 0.0, 2.411848], [7.928994, 0.0, 8.022176], [6.538465, -0.0, 13.673621], [3.375477, 1.4955, 2.501393], [1.983148, 1.4955, 8.103123], [12.664297, 1.4955, 13.678905], [1.369791, -0.0, 3.197192], [12.059944, 0.0, 8.798942], [7.317089, 1.4955, 3.114224], [5.919791, 1.4955, 8.717994], [5.010021, 0.0, 4.166873], [3.614879, 0.0, 9.776561], [11.08672, 1.4955, 4.170125], [9.691972, 1.4955, 9.770808], [8.809107, 0.0, 4.984065], [7.404257, -0.0, 10.590074], [2.851533, 1.4955, 4.956662], [13.553317, 1.4955, 10.565768], [7.506741, -0.0, 1.774217], [6.106213, 0.0, 7.368949], [4.747073, 0.0, 12.988324], [1.501837, 1.4955, 1.796773], [12.200825, 1.4955, 7.395418], [10.787914, 1.4955, 12.976183], [3.190003, -0.0, 3.849267], [1.796726, 0.0, 9.452168], [9.188689, 1.4955, 3.819719], [7.788113, 1.4955, 9.425699], [10.677487, 0.0, 1.125357], [9.283357, 0.0, 6.748842], [7.863495, -0.0, 12.36398], [4.669981, 1.4955, 1.154491], [3.272862, 1.4955, 6.743367], [13.983011, 1.4955, 12.348365], [12.099935, 0.0, 4.465236], [10.700816, 0.0, 10.064932], [6.02443, 1.4955, 4.470711], [4.634107, 1.4955, 10.082094], [9.649091, 0.0, 17.39965], [8.249411, 0.0, 22.895786], [3.667186, 1.4955, 17.398152], [14.337813, 1.4955, 22.880521], [13.604967, 0.0, 18.197285], [12.18774, 0.0, 23.677828], [7.468719, 1.4955, 18.173082], [6.053396, 1.4955, 23.673093], [5.197702, 0.0, 19.126815], [15.871455, 0.0, 24.60511], [11.181107, 1.4955, 19.15256], [9.772154, 1.4955, 24.645925], [10.640098, -0.0, 14.381678], [9.205001, 0.0, 19.844506], [7.79372, -0.0, 25.335327], [4.590057, 1.4955, 14.358552], [15.294495, 1.4955, 19.860934], [13.870458, 1.4955, 25.330313], [14.292546, -0.0, 15.333615], [12.868546, 0.0, 20.809872], [11.470194, -0.0, 26.304318], [8.234632, 1.4955, 15.292152], [6.838867, 1.4955, 20.8122], [5.416954, 1.4955, 26.333733], [6.119221, -0.0, 16.180234], [4.725458, 0.0, 21.659252], [15.348739, 0.0, 27.078322], [12.136989, 1.4955, 16.124677], [10.709502, 1.4955, 21.610515], [9.308312, 1.4955, 27.106987], [15.457439, 0.0, 18.499785], [14.029188, -0.0, 23.98204], [9.337256, 1.4955, 18.501312], [7.930538, 1.4955, 23.993771], [12.466566, 0.0, 15.017024], [11.028499, 0.0, 20.498404], [9.626807, -0.0, 25.99991], [6.38931, 1.4955, 15.045522], [5.010095, 1.4955, 20.528353], [15.678301, 1.4955, 25.974636], [6.532429, -0.0, 17.900641], [5.121454, 0.0, 23.3849], [12.576068, 1.4955, 17.896738], [11.161482, 1.4955, 23.384499], [9.243745, 0.0, 15.619721], [7.844893, 0.0, 21.121499], [6.439093, -0.0, 26.616097], [3.220646, 1.4955, 15.626911], [13.895801, 1.4955, 21.109216], [12.496066, 1.4955, 26.61651]]}}, "run_times": ["r²SCAN relaxation of a strained layer in the DFT code, 2 runs (20 atoms): 55 to 67 s each on 16 vCPUs (AMD EPYC, Intel Xeon).", "r²SCAN bands and permittivity of a strained layer in the DFT code, 2 runs (20 atoms): 80 to 121 s each on 16 vCPUs (AMD EPYC).", "r²SCAN, HSE06, dielectric-dependent hybrid and spin–orbit levels of a strained layer in the DFT code, 2 runs (20 atoms): 60 to 83 s each on 16 vCPUs (AMD EPYC).", "r²SCAN relaxation of the superlattice (100 atoms): 51 s on 16 vCPUs (AMD EPYC)."]}